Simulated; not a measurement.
{"formula": "BaCuMnS3", "space_group": "Cmcm", "property": "phonon spectrum", "method": {"name": "harmonic phonons by finite displacements in r²SCAN", "program": "Our DFT code for the forces and phonopy 4.13 for the interpolation, with our own scripts for the force constants and sums", "known_error": "In our tests of r²SCAN, 11 of 136 crystals with a measured structure had an imaginary mode, and in 7 crystals whose lowest mode was at 20i to 73i cm⁻¹, VASP's lay within 9 cm⁻¹ of it."}, "notes": ["The force constants are from frozen waves at 6 distinct wavevectors, on a superlattice that is at least 7 Å across.", "The electrons are smeared by 0.15 eV, which weakens any anomaly that comes from the Fermi surface.", "The zone's boundary is listed only where a wave doubles the cell.", "The k-points can move a metal's low modes far: in our tests a denser mesh raised one by half in one metal, and made a large imaginary one real in another.", "The dispersion's lines are in the reciprocal axes of the conventional cell, and run from Γ up to the wave that doubles the primitive cell. A point with * is interpolated, which is least sure for the lowest branches, and can make a real mode imaginary. On a superlattice under 10 Å across, a low mode with * can be off by half or more, as one was in our test of HfVGe.", "A negative frequency is an imaginary one.", "Wavevectors q are in the reciprocal axes of the conventional cell. After ≡ comes the shortest equivalent one.", "The remaining notes are on the crystal's structure and ground state.", "Without a U, r²SCAN can turn an insulating sulfide or selenide with moments into a metal, as r²SCAN did GaV₄S₈ in our tests, though most such metals had no gap in HSE06 either.", "r²SCAN can give a metal moments that are too large, or that the real one lacks, and can choose the wrong order."], "caution": "Some of these results are doubtful; see the notes after them.", "structure": {"cell": {"a": 3.878, "b": 13.329, "c": 9.568}, "sites": [["Ba", "4c", 0, 0.2534, 0.25], ["Cu", "4c", 0, 0.535, 0.25], ["Mn", "4a", 0, 0, 0], ["S", "4c", 0, 0.9433, 0.25], ["S", "8f", 0, 0.3749, 0.5473]], "relaxed_in": "r²SCAN", "starting_structure": "a calculated one from the Open Quantum Materials Database"}, "values": {"has_imaginary_modes": true, "most_imaginary_frequency_cm-1": -50, "most_imaginary_at": "q = (1, 0, 0) ≡ (0, 1, 0)", "highest_frequency_cm-1": 320, "optical_frequencies_at_gamma_cm-1": [-31, 69, 75, 78, 88, 91, 93, 94, 95, 100, 100, 109, 113, 114, 119, 125, 126, 146, 153, 171, 183, 198, 201, 206, 219, 244, 269, 275, 281, 286, 291, 296, 307], "frequencies_at_zone_boundary_cm-1": {"q = (1, 0, 0) ≡ (0, 1, 0)": [-50, 53, 56, 60, 64, 65, 69, 74, 75, 87, 94, 95, 95, 98, 100, 101, 113, 121, 126, 129, 156, 159, 172, 182, 189, 193, 208, 224, 236, 269, 273, 276, 286, 298, 300, 303], "q = (1, 0, 1/2) ≡ (0, 1, 1/2)": [14, 14, 58, 58, 71, 71, 71, 71, 82, 82, 93, 93, 101, 101, 102, 102, 125, 125, 137, 137, 157, 157, 175, 175, 193, 193, 212, 212, 247, 247, 282, 282, 293, 293, 301, 301], "q = (0, 0, 1/2)": [15, 15, 41, 41, 67, 67, 81, 81, 90, 90, 92, 92, 102, 102, 114, 114, 123, 123, 137, 137, 150, 150, 180, 180, 194, 194, 214, 214, 250, 250, 282, 282, 293, 293, 300, 300], "q = (1/2, 1/2, 0)": [54, 56, 67, 75, 82, 85, 87, 95, 99, 103, 105, 109, 111, 114, 127, 127, 128, 135, 159, 161, 168, 171, 172, 184, 187, 209, 216, 221, 254, 269, 270, 275, 283, 290, 314, 320], "q = (1/2, 1/2, 1/2)": [60, 60, 71, 71, 88, 88, 93, 93, 98, 98, 111, 111, 125, 125, 129, 129, 138, 138, 156, 156, 162, 162, 175, 175, 202, 202, 211, 211, 263, 263, 275, 275, 286, 286, 316, 316]}, "dispersion_cm-1": {"(ζ, 0, 0)": {"ζ = 0": [-31, 0, 0, 0, 69, 75, 78, 88, 91, 93, 94, 95, 100, 101, 109, 113, 113, 119, 125, 126, 146, 153, 171, 183, 198, 201, 206, 219, 244, 269, 275, 281, 286, 291, 296, 307], "ζ = 1/2*": [52, 60, 71, 73, 83, 84, 89, 96, 97, 98, 105, 111, 113, 113, 128, 129, 130, 138, 157, 159, 161, 166, 174, 186, 189, 210, 216, 220, 254, 268, 272, 275, 283, 290, 314, 320], "ζ = 1": [-50, 53, 56, 60, 64, 65, 69, 74, 75, 87, 94, 95, 95, 98, 100, 101, 113, 121, 126, 129, 156, 159, 172, 182, 189, 193, 208, 224, 236, 269, 273, 276, 286, 298, 300, 303]}, "(0, ζ, 0)": {"ζ = 0": [-31, 0, 0, 0, 69, 75, 78, 88, 91, 93, 94, 95, 100, 101, 109, 113, 113, 119, 125, 126, 146, 153, 171, 183, 198, 201, 206, 219, 244, 269, 275, 281, 286, 291, 296, 307], "ζ = 1/2*": [-44, 29, 43, 51, 66, 71, 77, 78, 78, 83, 95, 96, 97, 102, 107, 111, 114, 119, 125, 127, 152, 156, 172, 183, 195, 196, 207, 221, 240, 269, 275, 276, 286, 295, 297, 306], "ζ = 1": [-50, 53, 56, 60, 64, 65, 69, 74, 75, 87, 94, 95, 95, 98, 100, 101, 113, 121, 126, 129, 156, 159, 172, 182, 189, 193, 208, 224, 236, 269, 273, 276, 286, 298, 300, 303]}, "(0, 0, ζ)": {"ζ = 0": [-31, 0, 0, 0, 69, 75, 78, 88, 91, 93, 94, 95, 100, 101, 109, 113, 113, 119, 125, 126, 146, 153, 171, 183, 198, 201, 206, 219, 244, 269, 275, 281, 286, 291, 296, 307], "ζ = 1/4*": [-22, 14, 21, 40, 59, 76, 83, 85, 85, 92, 93, 98, 99, 102, 111, 118, 119, 122, 128, 130, 148, 152, 170, 183, 194, 203, 207, 219, 245, 260, 277, 285, 289, 292, 296, 306], "ζ = 1/2": [15, 15, 41, 41, 67, 67, 81, 81, 90, 90, 92, 92, 102, 102, 114, 114, 123, 123, 137, 137, 150, 150, 180, 180, 194, 194, 214, 214, 250, 250, 282, 282, 293, 293, 300, 300]}}, "density_of_states": {"bin_width_cm-1": 20, "percent_of_modes": [0, 1, 5, 9, 12, 14, 10, 6, 8, 5, 7, 0, 3, 6, 8, 5, 0], "percent_imaginary": 0.4}, "mean_frequency_cm-1": null, "zero_point_energy_meV_per_atom": null, "vibrational_entropy_J_per_K_mol_atoms": null, "isochoric_heat_capacity_J_per_K_mol_atoms": null}, "ground_state": {"method": "r²SCAN", "program": "our DFT code", "energy_above_hull_meV_per_atom": 48, "magnetic_order": "ferromagnetic"}, "notes_on_the_results": {"notes": ["The imaginary modes weren't calculated again with more k-points, although too few can make one where the bands are steep.", "There are imaginary modes at 2 of the 6 wavevectors that were calculated. The lowest calculated mode is 50i cm⁻¹ at the zone-boundary point q = (1, 0, 0) ≡ (0, 1, 0). It has 70% of its kinetic energy on S and 25% on Ba, and moves the atoms mostly along a. S moves furthest. So in r²SCAN the crystal would distort at 0 K, but that functional can invent such a mode in a magnetic metal. In our test it gave a stable ferromagnet (hcp Co) a mode of about 250i cm⁻¹ in two codes, where PBEsol has a real one at 266 cm⁻¹.", "The sums over the modes don't count as values, since they need every mode to be real. With every imaginary mode, which is 0.4% of all, taken as a real one of the same size, the sums over the zone give a mean frequency of 158 cm⁻¹, a zero-point energy of 29.4 meV per atom, and at 298 K an entropy of 35.9 and a heat capacity of 23.5 J/(K·mol of atoms). The lowest gap in the spectrum runs from 224 to 236 cm⁻¹.", "The forces are those of its calculated ferromagnetic order at 0 K."]}, "run_times": {"this_property": ["Our DFT code, r²SCAN single point, 55 runs (spin-polarised): from 20 s (12 atoms, 320 k-points) to 6.4 min (24 atoms, 160 k-points) on 16 vCPUs, summing to 2.4 h.", "phonopy, phonon spectrum and thermal properties from given force constants (12 atoms): 1 s on 4 vCPUs (AMD EPYC).", "phonopy, phonon density of states from given force constants (12 atoms): 1 s on 4 vCPUs (AMD EPYC).", "phonopy, phonon dispersion from given force constants (12 atoms): 1 s on 4 vCPUs (AMD EPYC).", "Together these used 38 vCPU-hours."]}}